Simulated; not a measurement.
{"title": "Selective deposition: a molecule's loss from a full layer of BuPO₃H₂ [butylphosphonic acid] on amorphous Ta₂O₅ with 4.7 OH per nm², by H₂ [hydrogen]", "notation": "A star marks what is bound to the surface. Where an atom or a bond is called the face's, it may be the layer's.", "scope": "Only a few sorts of loss were searched, and “the by-product” is whatever leaves the layer. No other isomer of what leaves was searched.", "series": [{"series": "Selective deposition: a molecule's loss from a layer of BuPO₃H₂ [butylphosphonic acid] on each surface, by H₂ [hydrogen]", "what_changes": "the surface"}, {"series": "Selective deposition: a molecule's loss from a layer of each inhibitor on amorphous Ta₂O₅ with 4.7 OH per nm², by H₂ [hydrogen]", "what_changes": "the inhibitor"}, {"series": "Selective deposition: a molecule's loss from a layer of BuPO₃H₂ [butylphosphonic acid] on amorphous Ta₂O₅ with 4.7 OH per nm², by each co-reactant", "what_changes": "the co-reactant"}], "method": {"slab": "The slab was cut from a glass that the learned potential PET-MAD-S 1.6 quenched from the melt, and that r²SCAN+rVV10 relaxed to zero stress. Its lower part is held, and carries three split water molecules. That potential placed the water, and annealed the slab, and r²SCAN+rVV10 then chose among several forms. It carries a layer of PC₄H₁₀O₃ from BuPO₃H₂, held by O–Ta bonds, in place of some of the face's OH (BuPO₃H₂ + OH* → PC₄H₁₀O₃* + H₂O), with 6 in the cell, or 4.7 per nm². Learned potentials proposed that packing, and it's full by our own criterion. For each sort of loss up to three molecules were tried, from the half that the potential finds better held (or the nearest pairs, for a disulfide), and the easiest is given. A weaker one may go sooner, and the last ones later. For this record DFT relaxed all but the 49 held atoms of the slab's 198 (Ta₂₄P₆C₂₄H₆₆O₇₈), in a periodic cell of 11.13 by 11.42 Å at 92° (1.27 nm²) that is 35 Å high.", "dft": "Plane-wave PAW DFT, with a cutoff of 540 eV (around which the plane waves fade out), the Γ point alone, Gaussian smearing of 0.01 eV and a dipole correction. Each gas is one molecule in a box, at the same cutoff. Structures were converged on r²SCAN+rVV10's own forces, to 0.03 eV/Å unless a doubt says otherwise, by our optimiser, in which a learned potential only chooses the next point. Each energy is then a single point with a search for lower electronic states, magnetic ones included. The values in HSE06-D3(BJ), optB88-vdW, rev-vdW-DF2 and ωB97M-V are such single points on r²SCAN+rVV10's structures, and not those methods' own minima or saddles.", "search_for_poses": "The bound state is the lowest unreacted one that the searches for reactions met, so only places near the reacting sites were tried.", "search_for_reactions": "The sorts of reaction were chosen by rule, from the molecule's groups and the face's sites. Each was searched with the potential PET-MAD (PET-MAD-S 1.6, learned from r²SCAN without spin), with D3(BJ) added, from many docked starts at a few sites of each kind, by climbing from half-made bonds and by driving them. DFT followed the likeliest paths of the likeliest sorts, going by their tops and by how firmly their products are held. A product is its own path's, and a lower one may lie at another site. A saddle has a negative curvature in DFT, and was followed down on both sides. No barrier was searched for between the gas, the bound state and a path's own start. A lower path, or another reaction altogether, may exist.", "warnings": "The optimiser's points go through the program's interface for dynamics, which can warn of a trajectory's energy whenever the search jumps to an unrelated structure. A real change of electronic state at a given structure shows against its single point, and is then listed as a doubt.", "states": "All of these are r²SCAN+rVV10's, unless a key names another method. An atom's number is its place in the cell, and a bonded neighbour is any atom within about 1.3 times the sum of the covalent radii, which at a saddle can be a mere contact. Energies count from the surface before the step, with any arriving gas far away. An imaginary wavenumber is from DFT's curvature along a direction that the optimiser's model gave, so its size is a lower limit. A slab's gap and edges are those of the whole thin slab at its k-points, surface states and underside included, so they aren't the material's own. Where a molecule has no bound empty level, its LUMO is a state of its box. The dipole is the whole cell's, and is positive where its positive end is on top. Lists of vibrations hold the other atoms still, and so can give a smaller imaginary one. Positions are those of the molecule and the atoms that hold it, with the vacuum along +z."}, "known_errors": ["This method's transition states missed our check against measurements: r²SCAN+rVV10 put 18 of 19, mostly of small molecules on silicon and metals, lower against the gas than experiments do, and was off by 0.38 eV on average (76% of their mean size, or 3.7 decades in a rate at 250 °C), and rev-vdW-DF2 by 0.30 eV (59%). A second check judged r²SCAN+rVV10's mean errors by pass marks that we fixed beforehand. Its measurements are mostly of small molecules, and its desorptions mostly of weakly bound ones, near 200 K. The 55 free-energy barriers to desorption from metals were 22% off, mostly too high, which passes, but is no better than guessing one value for all (rev-vdW-DF2 was 30% off, mostly too low, and misses). Without Au and Ag r²SCAN+rVV10's error is 32%, which would miss. The 31 on bare oxides and graphite were 18% off, which passes (rev-vdW-DF2 was 29% off, and misses). The 20 prefactors of desorption were 1.5 decades off, mostly too high, which only just passes, but is no better than guessing one value for all. The 16 free-energy barriers to a first reaction on metals were 26% off, mostly too low, which misses (rev-vdW-DF2 was 26% off, mostly too low, and misses). The 14 free-energy barriers to a layer's decomposition on metals were 51% off, mostly too high, which misses, and is no better than guessing one value for all (rev-vdW-DF2 was 50% off, and misses). The worst was four times too high, in a perfect layer that left its fragments no free site, and 3 more layers gave no value. The 10 chances that a precursor reacts at a collision were 4.2 decades off, too high in 8, which misses, and is no better than guessing one value for all (rev-vdW-DF2 was 4.0 decades off, too high in 8, and misses). About half of those references are our estimates from the dose that saturates a face, whereas the calculation is for its best site. The 12 chances that H₂ or CH₄ reacts at a collision with a metal were 1.6 decades off, too high in 12, which passes (rev-vdW-DF2 was 1.0 decades off, too high in 10, and passes). The 43 full layers' densities were 27% off, which misses. On metals the outcome was right for 42 of 43 molecules that react on heating, and 18 of 27 that leave whole, which misses. Another 5 of its slowest cases hadn't ended. No rate was checked for a precursor of Mo, Ru or Hf, on a native oxide, or for any precursor on a layer.", "Outside the rates, energies are electronic ones, extrapolated to no smearing, with no zero-point, thermal or entropy terms and no spin–orbit coupling. They hold for this slab and coverage, and the slab's size wasn't varied for this case.", "The layer is one small, perfect patch, and its neighbours' rearranging adds noise to every energy. A molecule beside a gap, a step or an earlier loss may go much sooner. One that has made further bonds to the face or to its neighbours, which this layer leaves out, may go much later.", "These are calculated steps on ideal slabs, and no forecast of whether or where a film grows, even where the methods agree. A rule that we built on such steps called 22 of 50 published cases of selective deposition rightly (44%), where always saying “no selectivity” gets 25.", "The Ta₂O₅ slab isn't in its lowest form. The values here count from the slab as it was prepared, unless they say otherwise."], "doubts": ["This is one patch of 1.3 nm² of one glass, whose sites differ from each other and from other patches'.", "Some of these results are doubtful; see the notes after them."], "binding": {"reference": "The binding counts from another form of the surface, 0.04 eV below the prepared one in r²SCAN+rVV10, which was met in this search, so that the surface's own rearrangement isn't taken for binding. “The surface alone” below is that form, whose levels and dipole can differ from the prepared one's.", "value": {"quantity": "adsorption energy, which is negative where it binds. With its sign turned it's the barrier to desorption, if none lies in the way of adsorption", "eV": {"r²SCAN+rVV10": -0.15, "HSE06-D3(BJ)": -0.17, "optB88-vdW": -0.2, "rev-vdW-DF2": -0.15, "ωB97M-V": -0.19}, "agreement": "The slab's 5 methods with dispersion agree on the sign, and span 0.05 eV, or 33% of r²SCAN+rVV10's value."}, "held_by": "no bond or hydrogen bond, going by distances", "shortest_distances_Å": {"its H to the face's O": 2.5}, "states": {"the surface alone": {"bonded_neighbours_Å": {"O66": "Ta57 1.91, Ta72 1.95", "O96": "P95 1.52, Ta76 2.10"}, "bader_charges_e": {"O66": -1.15, "O96": -1.49}, "gap_eV": {"r²SCAN+rVV10": 3.67, "HSE06-D3(BJ)": 4.8}, "band_edges_from_the_vacuum_eV": {"r²SCAN+rVV10": {"highest_filled": -6.09, "lowest_empty": -2.42}, "HSE06-D3(BJ)": {"highest_filled": -6.84, "lowest_empty": -2.05}}, "dipole_e_Å": 0.77}, "the free molecule": {"bonded_neighbours_Å": {"H199": "H200 0.74", "H200": "H199 0.74"}, "bader_charges_e": {"H199": 0.0, "H200": 0.0}, "homo_lumo_gap_eV": {"r²SCAN+rVV10": 10.91, "HSE06-D3(BJ)": 11.49}}, "the bound molecule": {"bonded_neighbours_Å": {"O66": "Ta57 1.91, Ta72 1.94", "O96": "P95 1.52, Ta76 2.10", "H199": "H200 0.75", "H200": "H199 0.75"}, "bader_charges_e": {"O66": -1.15, "O96": -1.49, "H199": -0.01, "H200": 0.01, "sum over the atoms from the gas": 0.0}, "gap_eV": {"r²SCAN+rVV10": 3.67, "HSE06-D3(BJ)": 4.79}, "dipole_e_Å": 0.76}}, "vibrations": {"method": "r²SCAN+rVV10, harmonic, with imaginary wavenumbers written as negative", "moving_atoms": "H2", "zero_point_energy_less_the_reactants_eV": 0.07, "wavenumbers_per_cm": [4350, 372, 293, 223, 163, 154]}, "positions_Å": "Ta57 6.65 5.71 14.31; O66 6.60 4.15 15.41; Ta72 8.34 3.72 16.17; Ta76 1.41 5.67 13.91; P95 0.38 4.95 17.08; O96 1.37 5.08 15.92; H199 3.63 3.99 16.37; H200 4.26 3.65 16.16"}, "reactions": [{"sort": "the group's replacement by the co-reactant", "equation": "C₄H₁₀O₃P* + H₂ → BuPO₃H₂ + H*", "reacting_bonds": {"where_the_path's_search_began": "at a Ta atom bonded to seven O, for the second molecule that was tried", "bonds_to_form": ["H200–O132", "H199–Ta72"], "bonds_to_break": ["H199–H200"], "bonds_free_to_break_or_stay": ["O132–Ta72", "O133–Ta77"]}, "outcome": "One saddle was found on the path.", "reference": "Its energies count from another form of the surface, 0.04 eV below the prepared one in r²SCAN+rVV10.", "values": [{"quantity": "barrier, from the bound molecule to the highest saddle", "eV": {"r²SCAN+rVV10": 0.9, "HSE06-D3(BJ)": 0.86, "optB88-vdW": 0.9, "rev-vdW-DF2": 0.81, "ωB97M-V": 1.11}, "agreement": "The slab's 5 methods with dispersion span 0.30 eV, or 33% of r²SCAN+rVV10's value."}, {"quantity": "energy of the highest saddle, from the reactants apart", "eV": {"r²SCAN+rVV10": 0.75, "HSE06-D3(BJ)": 0.7, "optB88-vdW": 0.7, "rev-vdW-DF2": 0.67, "ωB97M-V": 0.92}, "agreement": "The slab's 5 methods with dispersion agree on the sign, and span 0.25 eV, or 33% of r²SCAN+rVV10's value."}, {"quantity": "reaction energy with all the products on the surface, from the reactants apart", "eV": {"r²SCAN+rVV10": 0.67, "HSE06-D3(BJ)": 0.57, "optB88-vdW": 0.66, "rev-vdW-DF2": 0.62, "ωB97M-V": 0.75}, "agreement": "The slab's 5 methods with dispersion agree on the sign, and span 0.18 eV, or 27% of r²SCAN+rVV10's value."}, {"quantity": "reaction energy with the by-product in the gas, from the reactants apart", "eV": {"r²SCAN+rVV10": 2.73, "HSE06-D3(BJ)": 2.51, "optB88-vdW": 2.78, "rev-vdW-DF2": 2.42, "ωB97M-V": 2.77}, "agreement": "The slab's 5 methods with dispersion agree on the sign, and span 0.36 eV, or 13% of r²SCAN+rVV10's value."}, {"quantity": "desorption energy of the by-product, which includes the surface's relaxation afterwards, with no barrier searched for", "eV": {"r²SCAN+rVV10": 2.06, "HSE06-D3(BJ)": 1.94, "optB88-vdW": 2.12, "rev-vdW-DF2": 1.79, "ωB97M-V": 2.02}, "agreement": "The slab's 5 methods with dispersion agree on the sign, and span 0.33 eV, or 16% of r²SCAN+rVV10's value."}], "states": [{"state": "the path's start", "is": "a minimum", "energy_eV": 0.16, "lengths_Å": {"H200–O132": 4.08, "H199–Ta72": 4.06, "H199–H200": 0.74, "O132–Ta72": 3.4, "O133–Ta77": 2.01}}, {"state": "the saddle", "is": "a saddle", "energy_eV": 0.75, "lengths_Å": {"H200–O132": 1.31, "H199–Ta72": 1.95, "H199–H200": 0.9, "O132–Ta72": 3.57, "O133–Ta77": 2.08}, "angles_deg": {"H199–H200–O132": 170, "Ta72–O132–H200": 25, "H200–H199–Ta72": 113, "O132–Ta72–H199": 33}, "imaginary_wavenumber_per_cm": 414, "bonded_neighbours_Å": {"Ta72": "O56 1.90, O66 1.98, O68 1.99, O168 2.02, O97 2.06, O63 2.13, H199 1.95", "Ta77": "O68 1.85, O69 1.86, O67 2.01, O133 2.08, O150 2.10, O115 2.11", "O132": "P131 1.52", "O133": "P131 1.53, Ta77 2.08", "H199": "H200 0.90, Ta72 1.95", "H200": "H199 0.90"}, "bader_charges_e": {"Ta72": 3.05, "Ta77": 3.05, "O132": -1.47, "O133": -1.5, "H199": -0.38, "H200": 0.42}, "gap_eV": {"r²SCAN+rVV10": 3.69, "HSE06-D3(BJ)": 4.75}, "dipole_e_Å": 0.63}, {"state": "the path's end", "is": "a minimum", "energy_eV": 0.67, "lengths_Å": {"H200–O132": 1.05, "H199–Ta72": 1.83, "H199–H200": 1.2, "O132–Ta72": 3.62, "O133–Ta77": 2.13}, "bonded_neighbours_Å": {"Ta72": "H199 1.83, O56 1.89, O68 2.01, O66 2.01, O168 2.05, O97 2.06, O63 2.16", "Ta77": "O68 1.83, O69 1.86, O67 2.00, O115 2.11, O150 2.11, O133 2.13", "O132": "H200 1.05, P131 1.56", "O133": "P131 1.51, Ta77 2.13", "H199": "Ta72 1.83", "H200": "O132 1.05"}, "bader_charges_e": {"Ta72": 3.0, "Ta77": 3.04, "O132": -1.46, "O133": -1.52, "H199": -0.45, "H200": 0.58}, "gap_eV": {"r²SCAN+rVV10": 3.51, "HSE06-D3(BJ)": 4.5}, "dipole_e_Å": 0.77}, {"state": "the surface after the step", "is": "a minimum", "lengths_Å": {"H199–Ta72": 1.78}, "bonded_neighbours_Å": {"Ta72": "H199 1.78, O56 1.92, O168 2.01, O66 2.05, O97 2.06, O68 2.08, O63 2.17", "Ta77": "O68 1.80, O69 1.85, O67 1.93, O115 1.99, O150 2.08", "H199": "Ta72 1.78"}, "bader_charges_e": {"Ta72": 2.96, "Ta77": 2.97, "H199": -0.42}, "gap_eV": {"r²SCAN+rVV10": 3.02, "HSE06-D3(BJ)": 3.97}, "band_edges_from_the_vacuum_eV": {"r²SCAN+rVV10": {"highest_filled": -5.71, "lowest_empty": -2.69}, "HSE06-D3(BJ)": {"highest_filled": -6.3, "lowest_empty": -2.33}}, "dipole_e_Å": 0.57}, {"state": "the leaving gas", "is": "a molecule of PC₄H₁₁O₃", "lengths_Å": {"H200–O132": 0.96}, "bonded_neighbours_Å": {"O132": "H200 0.96, P131 1.60", "O133": "P131 1.47", "H200": "O132 0.96"}, "bader_charges_e": {"O132": -1.39, "O133": -1.54, "H200": 0.61}, "homo_lumo_gap_eV": {"r²SCAN+rVV10": 6.82, "HSE06-D3(BJ)": 7.37}}], "vibrations_at_its_top": {"method": "r²SCAN+rVV10, harmonic, with imaginary wavenumbers written as negative", "moving_atoms": "C4H12O4P", "zero_point_energy_less_the_reactants_eV": 0.13, "wavenumbers_per_cm": [3098, 3091, 3085, 3056, 3049, 3027, 3022, 3016, 3013, 2995, 2241, 1500, 1494, 1491, 1488, 1475, 1436, 1399, 1376, 1331, 1325, 1301, 1240, 1221, 1208, 1176, 1128, 1108, 1071, 1061, 1039, 1018, 973, 952, 913, 901, 897, 831, 783, 765, 745, 719, 558, 489, 477, 424, 405, 347, 307, 304, 274, 250, 233, 203, 169, 154, 128, 117, 108, 99, 50, 40, -362]}, "positions_Å": {"the saddle": "O56 9.38 2.90 14.57; O63 8.50 5.57 15.01; O66 6.61 4.08 15.24; O67 7.06 -0.79 15.18; O68 7.53 1.90 16.17; O69 5.09 0.90 15.27; Ta72 8.40 3.68 16.00; Ta77 6.38 0.51 16.57; O97 10.22 4.50 16.49; O115 4.71 -0.38 17.50; C127 8.94 0.23 24.23; C128 8.17 -0.18 22.98; C129 7.85 1.01 22.08; C130 7.17 0.57 20.78; P131 6.99 1.93 19.62; O132 8.39 2.45 19.35; O133 6.20 1.53 18.37; O134 6.13 2.97 20.43; H135 9.15 -0.63 24.87; H136 9.90 0.67 23.96; H137 8.39 0.96 24.81; H138 7.23 -0.68 23.26; H139 8.75 -0.91 22.41; H140 7.22 1.72 22.61; H141 8.78 1.54 21.83; H142 7.76 -0.19 20.26; H143 6.20 0.10 20.99; H144 5.97 3.84 19.95; O150 7.67 -0.66 17.75; O168 7.74 4.63 17.65; H199 9.33 2.64 17.37; H200 8.87 2.61 18.15", "the surface after the step": "O56 9.34 2.98 14.68; O63 8.47 5.65 15.04; O66 6.57 4.15 15.33; O67 7.10 -0.76 14.99; O68 7.36 2.01 16.41; O69 5.12 0.87 15.06; Ta72 8.42 3.79 16.15; Ta77 6.43 0.48 16.31; O97 10.18 4.76 16.59; O115 4.94 0.16 17.59; O150 7.59 -0.55 17.69; O168 7.69 4.74 17.77; H199 9.23 2.80 17.39"}}], "rates": {"about": "Rates are by transition-state theory, from each named method's energies on r²SCAN+rVV10's structures, with a value for each temperature. The spread is the range of the methods' logarithms. rev-vdW-DF2 and optB88-vdW are close kin, so their agreement shows little. Gases are ideal, with their translation, rigid rotation, symmetry number and spin. Calculated vibrations are r²SCAN+rVV10's harmonic ones, of the whole molecule and of the surface's light atoms that it engages. A small imaginary one counts as real, and any under 50 cm⁻¹ is raised to that. Every site is taken to cover 0.2 nm², to match the calculated one, to ignore its neighbours and to trap each molecule that strikes it while it's empty. Desorption follows from that by detailed balance. “At once” marks a constant over kT/h, about 10¹³ s⁻¹, where this theory fails and no spread is given. A reaction's rate is how fast an unreacted site is converted for good, if that were its only reaction. A layer's group that leaves as a molecule counts as lost only once it's in the gas. The rate includes the wait for a molecule, so it can't exceed the collisions, and methods that all reach that limit may still differ on the barrier. Tunnelling, other conformers and a weakly bound molecule's free gliding are left out, so the spread isn't the whole error. These are single steps on an ideal face, and not rates of growth.", "celsius": [150, 250, 350, 450], "gas_pressure_Pa": 10, "log10_collisions_with_a_site_per_second": [5.3, 5.2, 5.2, 5.1], "the_whole_molecule": {"vibrations": "calculated", "entropy_of_adsorption_J_per_mol_K_at_250_C_and_1_bar": -85, "desorption": {"log10_prefactor_per_second_at_250_C": 13.4, "arrhenius_activation_energy_eV_at_250_C": {"r²SCAN+rVV10": 0.05, "rev-vdW-DF2": 0.05, "optB88-vdW": 0.11, "HSE06-D3(BJ)": 0.07, "ωB97M-V": 0.09}, "log10_rate_constant_per_second": {"r²SCAN+rVV10": [12.8, 12.9, 13.0, 13.0], "rev-vdW-DF2": [12.8, 12.9, 13.0, 13.0], "optB88-vdW": [12.1, 12.4, 12.5, 12.6], "HSE06-D3(BJ)": [12.5, 12.7, 12.8, 12.9], "ωB97M-V": [12.3, 12.5, 12.7, 12.7], "spread": [0.7, 0.5, 0.5, 0.4]}}, "log10_share_of_sites_taken_if_it_did_not_react": {"r²SCAN+rVV10": [-7.5, -7.7, -7.8, -7.9], "rev-vdW-DF2": [-7.5, -7.7, -7.8, -7.9], "optB88-vdW": [-6.9, -7.2, -7.4, -7.5], "HSE06-D3(BJ)": [-7.3, -7.5, -7.6, -7.7], "ωB97M-V": [-7.0, -7.3, -7.5, -7.6], "spread": [0.6, 0.5, 0.4, 0.4]}}, "reactions": [{"equation": "C₄H₁₀O₃P* + H₂ → BuPO₃H₂ + H*", "vibrations": "calculated", "over_its_transition_state_from_the_bound_molecule": {"log10_prefactor_per_second_at_250_C": 11.3, "arrhenius_activation_energy_eV_at_250_C": {"r²SCAN+rVV10": 0.9, "rev-vdW-DF2": 0.81, "optB88-vdW": 0.9, "HSE06-D3(BJ)": 0.86, "ωB97M-V": 1.1}, "log10_rate_constant_per_second": {"r²SCAN+rVV10": [0.7, 2.7, 4.1, 5.1], "rev-vdW-DF2": [1.6, 3.5, 4.8, 5.7], "optB88-vdW": [0.6, 2.7, 4.1, 5.1], "HSE06-D3(BJ)": [1.1, 3.0, 4.4, 5.3], "ωB97M-V": [-1.8, 0.7, 2.4, 3.6], "spread": [3.4, 2.8, 2.4, 2.1]}}, "log10_reverse_rate_constant_per_second": {"r²SCAN+rVV10": [12.8, 12.9, 12.9, 13.0], "rev-vdW-DF2": ["at once", "at once", "at once", "at once"], "optB88-vdW": ["at once", "at once", "at once", "at once"], "HSE06-D3(BJ)": [12.2, 12.4, 12.5, 12.6], "ωB97M-V": [11.7, 12.0, 12.2, 12.3]}, "desorption_of_its_by_product": {"log10_prefactor_per_second_at_250_C": 21.4, "arrhenius_activation_energy_eV_at_250_C": {"r²SCAN+rVV10": 2.03, "rev-vdW-DF2": 1.77, "optB88-vdW": 2.09, "HSE06-D3(BJ)": 1.91, "ωB97M-V": 1.99}, "log10_rate_constant_per_second": {"r²SCAN+rVV10": [-2.8, 1.9, 5.0, 7.2], "rev-vdW-DF2": [0.4, 4.4, 7.1, 9.1], "optB88-vdW": [-3.5, 1.2, 4.5, 6.8], "HSE06-D3(BJ)": [-1.4, 3.0, 5.9, 8.1], "ωB97M-V": [-2.3, 2.2, 5.3, 7.5], "spread": [3.9, 3.2, 2.6, 2.3]}}, "log10_chance_that_a_colliding_molecule_reacts_before_it_leaves": {"r²SCAN+rVV10": [-27.6, -21.2, -16.8, -13.7], "rev-vdW-DF2": [-23.9, -18.2, -14.3, -11.5], "optB88-vdW": [-28.3, -21.7, -17.2, -14.1], "HSE06-D3(BJ)": [-25.0, -19.1, -15.0, -12.1], "ωB97M-V": [-28.1, -21.5, -17.1, -13.9], "spread": [4.4, 3.5, 2.9, 2.6]}, "log10_rate_per_site_per_second": {"r²SCAN+rVV10": [-22.4, -16.0, -11.7, -8.6], "rev-vdW-DF2": [-18.6, -13.0, -9.1, -6.4], "optB88-vdW": [-23.0, -16.5, -12.1, -8.9], "HSE06-D3(BJ)": [-19.8, -13.9, -9.9, -7.0], "ωB97M-V": [-22.8, -16.3, -12.0, -8.8], "spread": [4.4, 3.5, 3.0, 2.5]}}]}, "notes_on_the_results": {"doubts": ["The layer is crowded, in that its weakest molecule gains 0.7 eV less than a lone one in r²SCAN+rVV10. Any one molecule's loss can relieve that, so a fast loss may only thin the layer."]}, "run_times": ["r²SCAN+rVV10 relaxation, with the learned potential PET-MAD choosing the steps, 6 runs (181 to 200 atoms): 96 to 254 s each on 16 vCPUs (AMD EPYC, Intel Xeon).", "r²SCAN+rVV10 single point, with a search for lower electronic states, 9 runs (181 to 200 atoms): 143 to 284 s each on 16 vCPUs (AMD EPYC, Intel Xeon).", "r²SCAN+rVV10 relaxation of a molecule in the DFT code, with the learned potential PET-MAD choosing the steps, 2 runs (2 to 19 atoms): 13 to 29 s each on 8 vCPUs (AMD EPYC).", "r²SCAN+rVV10 single point of a molecule in the DFT code, with a search for lower electronic states, 2 runs (2 to 19 atoms): 18 to 149 s each on 8 vCPUs (AMD EPYC, Intel Xeon).", "search for the step's paths with the learned potential PET-MAD and D3(BJ) (200 atoms): 6,630 s on 32 vCPUs (AMD EPYC).", "r²SCAN+rVV10 search for saddles and their ends in the DFT code, with the learned potential PET-MAD choosing the steps (200 atoms): 1,105 s on 16 vCPUs (AMD EPYC).", "anneals by molecular dynamics, and relaxations with a learned potential, and not DFT (181 atoms): 87 s on one shared H100.", "rev-vdW-DF2 single point of a molecule in the DFT code, with a search for lower electronic states, 2 runs (2 to 19 atoms): 10 to 113 s each on 8 vCPUs (AMD EPYC, Intel Xeon).", "optB88-vdW single point of a molecule in the DFT code, with a search for lower electronic states, 2 runs (2 to 19 atoms): 10 to 123 s each on 8 vCPUs (AMD EPYC, Intel Xeon).", "HSE06-D3(BJ) single point of a molecule in the DFT code, with a search for lower electronic states (2 atoms): 9 s on 8 vCPUs (AMD EPYC).", "ωB97M-V single point of a molecule in the DFT code, with a search for lower electronic states (2 atoms): 25 s on 8 vCPUs (AMD EPYC).", "HSE06-D3(BJ) single point of a molecule in the DFT code, with a search for lower electronic states (19 atoms): 35 s on 16 vCPUs (AMD EPYC).", "ωB97M-V single point of a molecule in the DFT code, with a search for lower electronic states (19 atoms): 73 s on 16 vCPUs (AMD EPYC).", "rev-vdW-DF2 single point, with a search for lower electronic states (198 atoms): 231 s on 16 vCPUs (Intel Xeon).", "optB88-vdW single point, with a search for lower electronic states (198 atoms): 217 s on 16 vCPUs (Intel Xeon).", "HSE06-D3(BJ) single point, with a search for lower electronic states (198 atoms): 1,250 s on 16 vCPUs (Intel Xeon).", "ωB97M-V single point, with a search for lower electronic states (198 atoms): 4,574 s on 16 vCPUs (Intel Xeon).", "rev-vdW-DF2 single points on 4 structures in the DFT code, with a search for lower electronic states (200 atoms): 653 s on 16 vCPUs (AMD EPYC).", "optB88-vdW single points on 4 structures in the DFT code, with a search for lower electronic states (200 atoms): 727 s on 16 vCPUs (Intel Xeon).", "HSE06-D3(BJ) single points on 4 structures in the DFT code, with a search for lower electronic states (200 atoms): 5,444 s on 16 vCPUs (Intel Xeon).", "a run of the DFT code that needed more memory (200 atoms): 8,265 s on 16 vCPUs (AMD EPYC).", "ωB97M-V single points on 4 structures in the DFT code, with a search for lower electronic states (200 atoms): 5,012 s on 32 vCPUs (AMD EPYC).", "r²SCAN+rVV10 force constants by finite differences in the DFT code, 10 runs (181 to 200 atoms): 190 to 2,723 s each on 16 vCPUs (AMD EPYC, Intel Xeon).", "r²SCAN+rVV10 force constants by finite differences in the DFT code, 2 runs (2 to 19 atoms): 25 to 3,690 s each on 8 vCPUs (AMD EPYC, Intel Xeon)."]}